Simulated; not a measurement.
{"compound": "Al2(mmp)2Cl4", "formula": "C10H22Al2Cl4O4", "g_per_mol": 402.0, "ligands_with_charges_guessed_from_their_bond_lengths": {"mmp": "COCC(C)(C)[O-], bound by 2 O to 2 metal atoms in the start", "Cl": "[Cl-], bound by 1 Cl in the start"}, "crystal": "This packing is hypothetical. The start is the measured structure of Ga2(mmp)2Cl4 (at 150 K, Basharat et al., 2008, doi:10.1039/b801579a; COD 7051962), with its Ga replaced by Al. A real crystal of the compound, if there is one, may pack or join in another way, which would probably make it less volatile. As it's used here, it's in P2_1/c and is made of molecules, with 2 C10H22Al2Cl4O4 in a primitive cell.", "method": "Plane-wave PAW DFT in VASP 6.6.1, at 520 eV, without spin–orbit coupling. rev-vdW-DF2 relaxed the crystal, with its cell and in its starting symmetry unless a mode at Γ proved clearly unstable, and the free molecule. r²SCAN-D4, r²SCAN+rVV10 and, in all but the dearest crystals, PBE0-D4 are single points on those structures. The compound is taken to stay this crystal and to evaporate whole: melting, other crystal forms, the loss of a ligand and decomposition weren't calculated, so a value doesn't show that it can be sublimed. Each molecule is in a cube that keeps it over 9 Å from its images, with a dipole correction. The crystal's k-mesh is 2×2×2 for its energies, in a primitive cell of 8.4×8.6×13.3 Å. PBE0's exact exchange is cut off at 7 Å in both phases. No other size of molecule was tried in the vapour. Its vibrations weren't calculated, so it has no vapour pressure, and the crystal's stability is untested.", "known_errors": ["In a check against measurements, rev-vdW-DF2 met our marks for enthalpies and temperatures, but missed our mark for changes between like compounds. They're mostly halides, carbonyls, cyclopentadienyls and β-diketonates, with no amide or alkoxide. Some vibrations, single points and gases' shapes were redone after its first scores.", "On 69 measured crystals the enthalpy's mean error was 13% in rev-vdW-DF2, 13% in r²SCAN-D4, 19% in r²SCAN+rVV10 and 11% in PBE0-D4, with biases of +8%, +3%, +17% and +3%. Part of that is the measurements', as two of one compound differ by 13% on average, in the 39 that have several. In rev-vdW-DF2 the change between 92 like pairs was off by 14 kJ/mol (81% of its mean size), with the right sign in 40 of the 53 changes of 10 kJ/mol or more.", "On 29, the kelvins at which a measured pressure is reached were off by 8%, 12%, 8% and 12%, in that order of methods, and the pressures by a mean 1.0, 1.6, 1.0 and 1.7 powers of ten. For the 16 metal-organics, hypothetical packings included, log10 of the calculated pressure over the measured one averaged +1.2, +1.9, +0.1 and +2.4, and 9 M(acac)3's entropies of sublimation were 12 to 20% too high, which r²SCAN+rVV10's high enthalpies offset.", "Hypothetical packings were off by 24% in 25 enthalpies and 15% in 6 temperatures, in rev-vdW-DF2. The worst temperature, ZrBr4's, was off by -44%.", "A second DFT program, our DFT code, repeated 44 early crystals' static energies on the same structures. It differed by a mean 1.5% in r²SCAN+rVV10, but was always lower in rev-vdW-DF2: by 4 to 7% for compounds with carbon, and by up to 18% for halides.", "In small crystals, 680 eV (six tested) or finer grids (five) moved the static energies by 0.6% at most. Another 3 Å on the least vacuum and the mesh's least repeat (eleven) moved them by up to 0.3%, or 2% in SbI3. A larger cell for the vibrations moved six crystals' entropies by up to 1.6%, and their lowest optical modes by up to 7%, but in 39 whose first cell had forces of over 0.04 eV/Å it moved the entropy by up to 6%, and in 17 of those a low mode by 10 to 58%. ", "For a random 30 early molecules of over 35 atoms, a longer search of the gas's shapes, from another seed, gained at most 0.6 kJ/mol (0.3% of the static energy). "], "spin": {"net_unpaired_electrons": "0", "about": "No other spin of the crystal's own molecule was calculated. The monomer's spin was chosen separately."}, "sublimation": [{"change": "Al2(mmp)2Cl4, crystal → Al2(mmp)2Cl4, gas", "static_energy_kJ_per_mol": {"rev-vdW-DF2": 150.4, "r²SCAN-D4": 136.3, "r²SCAN+rVV10": 154.4, "PBE0-D4": 134.5, "range": "19.9 kJ/mol, 14% of their mean size"}, "enthalpy_at_298_K_kJ_per_mol_guessed_as_2RT_less": {"rev-vdW-DF2": 145.5, "r²SCAN-D4": 131.3, "r²SCAN+rVV10": 149.4, "PBE0-D4": 129.5, "range": "19.9 kJ/mol, 14% of their mean size"}}, {"change": "1/2 Al2(mmp)2Cl4, crystal → AlC5Cl2H11O2 (the monomer), gas", "static_energy_kJ_per_mol": {"rev-vdW-DF2": 175.7, "r²SCAN-D4": 174.2, "r²SCAN+rVV10": 186.2, "PBE0-D4": 173.1, "range": "13.1 kJ/mol, 7% of their mean size"}, "enthalpy_at_298_K_kJ_per_mol_guessed_as_2RT_less": {"rev-vdW-DF2": 170.8, "r²SCAN-D4": 169.3, "r²SCAN+rVV10": 181.2, "PBE0-D4": 168.1, "range": "13.1 kJ/mol, 8% of their mean size"}}], "parts_of_the_first_static_energy_kJ_per_mol": {"parting_the_rigid_molecules_in_rev-vdW-DF2": 154.4, "their_relaxing_in_the_gas_in_rev-vdW-DF2": -4.0, "the_D4_term_of_r²SCAN-D4": 72.5, "the_D4_term_of_PBE0-D4": 120.8}, "in_rev-vdW-DF2": {"mean_bonds_Å": {"relaxed_crystal": {"Al–Cl": 2.174, "Al–O": 1.915}, "gas": {"Al–Cl": 2.158, "Al–O": 1.929}}, "crystal": {"density_g_per_cm3": 1.511, "short_contacts_between_molecules_Å": {"Cl···H": 2.74, "C···H": 2.83, "H···H": 2.27, "Al···C": 4.38}, "space_group": "P2_1/c", "hall_symbol": "-P 2ybc", "cell_Å_and_degrees": [8.43, 13.346, 9.274, 90.0, 122.142, 90.0], "fractional_sites": "Cl 0.6319 0.8715 0.8117; Cl 0.8825 0.9507 0.2571; Al 0.8926 0.9268 0.0309; O 0.9948 0.7870 0.1050; O 0.1169 0.9403 0.0438; C 0.8828 0.7006 0.0915; C 0.3709 0.8771 0.3184; C 0.3867 0.8627 0.0551; C 0.1444 0.7657 0.0755; C 0.2601 0.8619 0.1254; H 0.8048 0.6727 0.9598; H 0.7867 0.7260 0.1298; H 0.9764 0.6418 0.1780; H 0.4510 0.9474 0.3519; H 0.4692 0.8143 0.3800; H 0.2774 0.8802 0.3676; H 0.3054 0.8564 0.9156; H 0.4856 0.7995 0.1094; H 0.4691 0.9322 0.0910; H 0.0824 0.7466 0.9399; H 0.2271 0.7016 0.1551"}, "gas": {"Al2(mmp)2Cl4": {"search": "The learned potential OrbMol-v2 relaxed 16 shaken starts, with any groups turned, and no other isomer tried. DFT relaxed the shape that it has in the crystal's start, and the potential's lowest. They ended within 0.3 kJ/mol.", "ligand_atoms_at_bonding_distance": "Al has 2 Cl and 3 O (×2)", "dipole_D": 0.0, "structure_Å": "Cl 2.252 -0.418 2.090; Cl 1.263 -2.804 -0.509; Cl -2.252 0.418 -2.090; Cl -1.263 2.804 0.509; Al 0.770 -1.057 0.649; Al -0.770 1.057 -0.649; O -0.160 -2.228 2.054; O 0.160 2.228 -2.054; O -0.923 -0.330 0.630; O 0.923 0.330 -0.630; C 0.538 -3.072 2.990; C -0.538 3.072 -2.990; C -2.647 -2.046 0.499; C -3.040 0.088 1.797; C 2.647 2.046 -0.499; C 3.040 -0.088 -1.797; C -1.323 -1.557 2.585; C 1.323 1.557 -2.585; C -2.019 -0.954 1.365; C 2.019 0.954 -1.365; H 0.916 -2.474 3.833; H 1.374 -3.519 2.440; H -0.150 -3.856 3.340; H -0.916 2.474 -3.833; H -1.374 3.519 -2.440; H 0.150 3.856 -3.340; H -3.067 -1.603 -0.413; H -3.456 -2.547 1.055; H -1.898 -2.797 0.209; H -2.565 0.898 2.367; H -3.812 -0.390 2.420; H -3.534 0.526 0.917; H 3.067 1.603 0.413; H 3.456 2.547 -1.055; H 1.898 2.797 -0.209; H 2.565 -0.898 -2.367; H 3.812 0.390 -2.420; H 3.534 -0.526 -0.917; H -0.999 -0.775 3.296; H -1.964 -2.293 3.096; H 0.999 0.775 -3.296; H 1.964 2.293 -3.096"}, "AlC5Cl2H11O2 (the monomer)": {"search": "The learned potential OrbMol-v2 relaxed 24 shaken starts, with its groups turned and its ligands swung about the metal. DFT relaxed the shape that it has in the crystal's start, and the potential's lowest. They ended within 0.3 kJ/mol.", "net_unpaired_electrons": 0, "ligand_atoms_at_bonding_distance": "Al has 2 Cl and 2 O", "dipole_D": 6.46, "structure_Å": "Cl -0.172 -1.176 2.272; Cl 2.054 1.242 0.913; Al 0.231 0.189 0.697; O -1.130 0.933 -0.080; O 0.452 -0.916 -0.866; C 1.146 -2.186 -0.896; C -0.579 1.529 -2.361; C -2.837 0.582 -1.743; C -0.811 -0.873 -1.610; C -1.340 0.565 -1.444; H 0.513 -2.968 -0.450; H 2.061 -2.057 -0.306; H 1.394 -2.427 -1.938; H -0.909 2.556 -2.152; H -0.767 1.308 -3.424; H 0.505 1.477 -2.176; H -3.374 -0.066 -1.035; H -3.048 0.247 -2.771; H -3.216 1.607 -1.628; H -1.496 -1.610 -1.155; H -0.597 -1.142 -2.657"}}}, "run_times": ["r²SCAN single point on a molecule, to choose its spin, in VASP, 2 runs (21 to 42 atoms): 30 to 56 s each on 16 vCPUs (AMD EPYC, Intel Xeon).", "rev-vdW-DF2 relaxation of a crystal and its cell in VASP (84 atoms): 308 s on 16 vCPUs (Intel Xeon).", "single points on a crystal, up to r²SCAN+rVV10, in VASP (84 atoms): 184 s on 16 vCPUs (Intel Xeon).", "single points on a crystal, up to PBE0, in VASP (84 atoms): 1,553 s on 16 vCPUs (AMD EPYC).", "rev-vdW-DF2 single point on a molecule in its crystal's shape, in VASP (42 atoms): 117 s on 16 vCPUs (Intel Xeon).", "a search of a molecule's shapes, with the learned potential OrbMol-v2, 3 runs (21 to 42 atoms): 42 to 78 s each on 8 vCPUs (AMD EPYC, Intel Xeon).", "rev-vdW-DF2 relaxation of a molecule in VASP, 4 runs (21 to 42 atoms): 189 to 524 s each on 16 vCPUs (AMD EPYC).", "single points on a molecule, up to r²SCAN+rVV10, in VASP, 2 runs (21 to 42 atoms): 171 to 466 s each on 16 vCPUs (AMD EPYC).", "single points on a molecule, up to PBE0, in VASP, 2 runs (21 to 42 atoms): 116 to 256 s each on 16 vCPUs (AMD EPYC)."]}